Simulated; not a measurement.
{"formula": "Bi3InSn2Se8", "space_group": "C2/m", "property": "point defect", "of": {"defect": "Zr on In's site"}, "method": {"name": "DD-RSH-CAM supercell at one k-point, with the atoms held where r²SCAN+rVV10 left them after a search in PBEsol, and corrected for its size", "program": "VASP 6.6.1, with our DFT code for the band gap and the permittivities, and pydefect 0.10.1 for the correction", "known_error": "Seventeen donors' levels were 0.19 eV from measured ones on average, but the six deeper than 0.1 eV were 0.4 off and the worst 1.7."}, "notes": ["Charges from +1 to −1 were calculated, in a supercell of 70 atoms whose images lie 12.4 Å apart. There, at one mean-value k-point, away from Γ, VASP relaxed ten defect structures with PBEsol, and then, with r²SCAN+rVV10, the best at each charge that the defect held. A relaxation stops, often at its first step in the second functional, once it is predicted to gain under 4 meV more in the first or 8 meV in the second, and that gain is counted. One that runs out of steps may have up to 50 meV left. The size correction (after Kumagai and Oba) uses a static permittivity of 26 to 69 by axis.", "Only the nearest neighbours are listed, so longer bonds may be left out.", "A shallow level's depth isn't the hybrid's own, since the model takes its mass and permittivity from the study in r²SCAN.", "The remaining notes are on the crystal's structure and ground state.", "Without spin–orbit coupling, the gap in r²SCAN+rVV10 of a compound of Pb, Bi or Po can be far wider than the real one, as it is in PbTe and Bi₂Te₃.", "With spin–orbit coupling a gap in r²SCAN+rVV10 is usually too narrow, so it needn't be nearer the real one than the gap without."], "caution": "Some of these results are doubtful; see the notes after them.", "structure": {"cell": {"a": 13.636, "b": 4.123, "c": 15.429, "beta": 114.09}, "sites": [["Bi", "2a", 0, 0, 0], ["Bi", "4i", 0.3495, 0, 0.1396], ["In", "2d", 0, 0.5, 0.5], ["Sn", "4i", 0.2819, 0, 0.6428], ["Se", "4i", 0.0028, 0, 0.1918], ["Se", "4i", 0.1184, 0, 0.4648], ["Se", "4i", 0.3354, 0, 0.9365], ["Se", "4i", 0.3397, 0, 0.3209]], "relaxed_in": "r²SCAN+rVV10", "starting_structure": "a calculated one from the Open Quantum Materials Database"}, "values": {"host_band_gap_eV": 0.6, "stable_charges": [1, 0], "transition_levels": [{"charges": "+1/0", "above_valence_band_eV": 0.6, "below_conduction_band_eV": 0.0, "kind": "shallow donor"}]}, "ground_state": {"method": "r²SCAN+rVV10", "program": "our DFT code", "energy_above_hull_meV_per_atom": 8, "magnetic_order": "none"}, "notes_on_the_results": {"notes": ["VASP then ran DD-RSH-CAM on two of the defect's structures and on the perfect cell, with the atoms held. Those are the states that were stable in r²SCAN or might become so, with any other spin that lay lowest in PBEsol but that neither of the two could hold, and the hybrid hasn't tested any other charge. The valence-band top is the perfect cell's highest level, moved by r²SCAN's step from its k-point to the true top, and the gap of 0.6 eV is DD-RSH-CAM's by our DFT code. Spin–orbit coupling is left out, and may narrow that gap by up to about 1 eV. DD-RSH-CAM's share of exact exchange falls from 100% at short range to 7% at long range, which is the inverse of the crystal's electronic permittivity, and is half way between at 0.4 Å.", "As the Fermi level rises through the gap, the defect's charge goes from +1 to 0. (+1/0) is shallow: no deeper state of its electron was found, and a hydrogen-like model with a calculated band mass of 0.18 free-electron masses binds it by under 0.01 eV. No negative state was found to be stable in the gap.", "Counting from the valence-band top, the study from r²SCAN+rVV10's energies, in HSE06's gap of 0.7 eV, has (+1/0) shallow, under 0.01 eV from the conduction-band bottom by a hydrogen-like model.", "At a charge of +1, it has 6 Se at 2.71 to 2.75 Å, where In had 6 Se at 2.74 to 2.80 Å.", "In DD-RSH-CAM some of the charge is in a band at a charge of 0, so that state is left out.", "Where Zr has a partly filled d or f shell, its levels are less sure, since its structures and spins come from semilocal functionals, and a hybrid too can misplace such a shell. At a charge of −1 the extra electrons spread widely from each of the search's usual starting structures that settled in PBEsol, whose conduction band lies too low. So four distorted starting structures were relaxed again at a k-point where that band lies 0.22 eV higher. None gave a settled structure with those electrons localised in the gap. A DX centre isn't ruled out.", "These further numbers aren't settled. A state at a charge of 0 isn't counted, since some of the charge is in a band. If it is counted, then by DD-RSH-CAM's own states, at +1 and 0, (+1/0) lies 0.52 eV inside the conduction band. The energy of so spread an electron depends on the cell. At its one k-point, the perfect crystal's lowest empty level lies 0.65 eV above the conduction-band bottom, and the electron gains up to 0.10 eV by exchange with itself.", "The remaining notes are on the crystal's structure and ground state.", "Spin–orbit coupling takes the ground state's density of states at the Fermi level from 0.00 to 0.03 per eV per atom."]}, "run_times": {"this_property": ["Our DFT code, r²SCAN DFPT permittivity and Born charges with their ground state (14 atoms, 135 k-points, 270-point k-mesh for the density and further k-points of its own for the field's response): 10 s on one H100 GPU.", "Our DFT code, RPA@r²SCAN dielectric matrix at one q-point with its ground state (14 atoms, 3 k-points, 1,652 empty bands, 150 eV screening cutoff): 57 s on 16 vCPUs (AMD EPYC).", "Our DFT code, DD-RSH-CAM single point (14 atoms, 40 k-points): 2.7 min on 32 vCPUs (AMD EPYC).", "Our DFT code, DD-RSH-CAM's screened stand-in single point with band energies (14 atoms, 40 k-points, bands at 4 k-points): 4.2 min on 32 vCPUs (Intel Xeon).", "Our DFT code, r²SCAN single point (14 atoms, 36 k-points): 12 s on 4 vCPUs (AMD EPYC).", "Our DFT code, r²SCAN single point (14 atoms, 135 k-points): 10 s on 16 vCPUs (Intel Xeon).", "Our DFT code, r²SCAN single point with band energies, 3 runs (14 atoms, 80 k-points): from 26 s (bands at 10 k-points) to 75 s (bands at 98 k-points) on 4 vCPUs (Intel Xeon), summing to 2.2 min.", "Our DFT code, r²SCAN single point with band energies, 3 runs (14 atoms): from 7 s (64 k-points, bands at 4 k-points) to 15 s (80 k-points, bands at 10 k-points) on 16 vCPUs, summing to 32 s.", "Our DFT code, HSE06 single point with band energies (14 atoms, 40 k-points, bands at 4 k-points): 3.2 min on 32 vCPUs (AMD EPYC).", "Our DFT code, r²SCAN DFPT Γ-point phonons, permittivity and Born charges with their ground state (14 atoms, 135 k-points, 270-point k-mesh for the density and further k-points of its own for the field's response): 5.9 min on 16 vCPUs (AMD EPYC).", "pydefect, finite-size charge corrections, 11 runs: 2 to 4 s each on 4 vCPUs (AMD EPYC), summing to 26 s.", "Its runs, timed or not, include those on the perfect crystal, and the semilocal search for the defect's structures."]}}